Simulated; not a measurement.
{"formula": "SrNiPdO4", "space_group": "Imma", "property": "infrared spectrum", "method": {"name": "r²SCAN+U (U = 2.4 eV on Ni), from the harmonic vibrations at Γ and the Born charges, with those charges from Berry phases, and with the electronic permittivity in HSE06", "program": "dft", "known_error": "In our tests of r²SCAN on 200 measured infrared and Raman lines of 41 crystals, half of the frequencies were within 1.6% and nine in ten within 7%, soft ones worst, but no intensity was compared with a measurement; none of those tests was on a magnet."}, "notes": ["In our tests HSE06's electronic permittivity was 5% below the measured one in MnO, and 7 to 25% below PBEsol+U's in four oxides.", "By symmetry, the optical modes are 5Ag + 2B1g + 4B2g + 4B3g, seen in Raman spectra alone; 8B1u + 6B2u + 6B3u, seen in infrared spectra alone; and 4Au, seen in neither.", "Only a few kinds of bond are examined in naming a mode's motion, so it may also stretch others.", "The lines are at their harmonic, transverse frequencies. Stability away from Γ wasn't calculated. Intensities are areas, averaged over directions and for a mole of the formula as it's written. A relative one has the largest as 100, and is null where symmetry forbids the line. Brackets give the direction of the field that is absorbed. Only the main shares of the kinetic energy are given.", "The remaining notes are on the crystal's structure and ground state.", "In our tests on oxides of divalent Mn or Ni, the gap in r²SCAN with a U was mostly too narrow, by up to 1.8 eV.", "r²SCAN+U can choose the wrong magnetic order, or give one to a crystal that really has none."], "caution": "The crystal's structure or ground state is in some doubt; see the notes after the results.", "structure": {"cell": {"a": 6.095, "b": 6.147, "c": 9.713}, "sites": [["Sr", "4e", 0, 0.25, 0.6364], ["Ni", "4c", 0.25, 0.25, 0.25], ["Pd", "4a", 0, 0, 0], ["O", "8h", 0, 0.0273, 0.208], ["O", "8i", 0.213, 0.25, 0.0241]], "relaxed_in": "r²SCAN+U (U = 2.4 eV on Ni)", "starting_structure": "a calculated one from the Alexandria database"}, "values": {"infrared_active_lines": 20, "strongest_line_cm-1": 470, "its_intensity_km_per_mol": 1050, "total_intensity_km_per_mol": 3765, "highest_polar_longitudinal_frequency_cm-1": 678, "lines": [{"frequency_cm-1": 111, "symmetry": "B2g", "relative_intensity": null, "raman_active": true, "kinetic_energy": "Sr 83%, O 17%"}, {"frequency_cm-1": 116, "symmetry": "B3g", "relative_intensity": null, "raman_active": true, "kinetic_energy": "Sr 90%"}, {"frequency_cm-1": 123, "symmetry": "B3u (∥ a)", "relative_intensity": 4, "raman_active": false, "kinetic_energy": "Sr 60%, Ni 27%"}, {"frequency_cm-1": 129, "symmetry": "B2u (∥ b)", "relative_intensity": 5, "raman_active": false, "kinetic_energy": "Sr 50%, Pd 31%, O 16%"}, {"frequency_cm-1": 151, "symmetry": "B3u (∥ a)", "relative_intensity": 0, "raman_active": false, "kinetic_energy": "Ni 74%, Pd 16%"}, {"frequency_cm-1": 152, "symmetry": "B2u (∥ b)", "relative_intensity": 2, "raman_active": false, "kinetic_energy": "Pd 53%, O 22%, Ni 16%"}, {"frequency_cm-1": 154, "symmetry": "Ag", "relative_intensity": null, "raman_active": true, "kinetic_energy": "Sr 82%, O 18%"}, {"frequency_cm-1": 160, "symmetry": "B1u (∥ c)", "relative_intensity": 0, "raman_active": false, "kinetic_energy": "Sr 52%, Ni 32%"}, {"frequency_cm-1": 164, "symmetry": "Au", "relative_intensity": null, "raman_active": false, "kinetic_energy": "Ni 44%, Pd 36%, O 21%"}, {"frequency_cm-1": 197, "symmetry": "B1u (∥ c)", "relative_intensity": 6, "raman_active": false, "kinetic_energy": "Ni 65%, Pd 22%"}, {"frequency_cm-1": 198, "symmetry": "B3u (∥ a)", "relative_intensity": 13, "raman_active": false, "kinetic_energy": "Ni 58%, Pd 19%, O 16%", "motion": "stretches Ni–O"}, {"frequency_cm-1": 225, "symmetry": "Au", "relative_intensity": null, "raman_active": false, "kinetic_energy": "Ni 54%, Pd 39%"}, {"frequency_cm-1": 227, "symmetry": "B1g", "relative_intensity": null, "raman_active": true, "kinetic_energy": "O 100%", "motion": "stretches Ni–O"}, {"frequency_cm-1": 264, "symmetry": "B2u (∥ b)", "relative_intensity": 0, "raman_active": false, "kinetic_energy": "Ni 58%, Pd 23%"}, {"frequency_cm-1": 264, "symmetry": "B2g", "relative_intensity": null, "raman_active": true, "kinetic_energy": "O 86%", "motion": "stretches Ni–O"}, {"frequency_cm-1": 271, "symmetry": "B1u (∥ c)", "relative_intensity": 22, "raman_active": false, "kinetic_energy": "Ni 78%", "motion": "stretches Ni–O"}, {"frequency_cm-1": 322, "symmetry": "Ag", "relative_intensity": null, "raman_active": true, "kinetic_energy": "O 86%", "motion": "stretches Ni–O"}, {"frequency_cm-1": 323, "symmetry": "B3u (∥ a)", "relative_intensity": 15, "raman_active": false, "kinetic_energy": "O 78%, Ni 21%", "motion": "stretches Ni–O"}, {"frequency_cm-1": 324, "symmetry": "B1u (∥ c)", "relative_intensity": 0, "raman_active": false, "kinetic_energy": "Pd 80%"}, {"frequency_cm-1": 329, "symmetry": "B3g", "relative_intensity": null, "raman_active": true, "kinetic_energy": "O 93%", "motion": "stretches Ni–O"}, {"frequency_cm-1": 382, "symmetry": "B2u (∥ b)", "relative_intensity": 38, "raman_active": false, "kinetic_energy": "O 66%, Pd 30%", "motion": "stretches Ni–O and Pd–O"}, {"frequency_cm-1": 388, "symmetry": "Au", "relative_intensity": null, "raman_active": false, "kinetic_energy": "O 85%", "motion": "stretches Ni–O"}, {"frequency_cm-1": 397, "symmetry": "B1u (∥ c)", "relative_intensity": 0, "raman_active": false, "kinetic_energy": "O 92%", "motion": "stretches Ni–O"}, {"frequency_cm-1": 426, "symmetry": "B2g", "relative_intensity": null, "raman_active": true, "kinetic_energy": "O 100%", "motion": "stretches Ni–O"}, {"frequency_cm-1": 434, "symmetry": "B3u (∥ a)", "relative_intensity": 7, "raman_active": false, "kinetic_energy": "O 81%, Pd 15%", "motion": "stretches Ni–O"}, {"frequency_cm-1": 453, "symmetry": "Au", "relative_intensity": null, "raman_active": false, "kinetic_energy": "O 87%", "motion": "stretches Pd–O"}, {"frequency_cm-1": 455, "symmetry": "Ag", "relative_intensity": null, "raman_active": true, "kinetic_energy": "O 100%", "motion": "stretches Ni–O"}, {"frequency_cm-1": 457, "symmetry": "B1u (∥ c)", "relative_intensity": 40, "raman_active": false, "kinetic_energy": "O 65%, Pd 34%", "motion": "stretches Pd–O"}, {"frequency_cm-1": 470, "symmetry": "B2u (∥ b)", "relative_intensity": 100, "raman_active": false, "kinetic_energy": "O 78%, Pd 21%", "motion": "stretches Pd–O"}, {"frequency_cm-1": 476, "symmetry": "B1g", "relative_intensity": null, "raman_active": true, "kinetic_energy": "O 100%", "motion": "stretches Pd–O"}, {"frequency_cm-1": 505, "symmetry": "B3g", "relative_intensity": null, "raman_active": true, "kinetic_energy": "O 99%", "motion": "stretches Pd–O"}, {"frequency_cm-1": 525, "symmetry": "B2g", "relative_intensity": null, "raman_active": true, "kinetic_energy": "O 97%"}, {"frequency_cm-1": 553, "symmetry": "Ag", "relative_intensity": null, "raman_active": true, "kinetic_energy": "O 96%", "motion": "stretches Pd–O"}, {"frequency_cm-1": 572, "symmetry": "B2u (∥ b)", "relative_intensity": 9, "raman_active": false, "kinetic_energy": "O 89%", "motion": "stretches Pd–O"}, {"frequency_cm-1": 583, "symmetry": "B1u (∥ c)", "relative_intensity": 24, "raman_active": false, "kinetic_energy": "O 90%", "motion": "stretches Pd–O"}, {"frequency_cm-1": 583, "symmetry": "B3g", "relative_intensity": null, "raman_active": true, "kinetic_energy": "O 97%", "motion": "stretches Pd–O"}, {"frequency_cm-1": 587, "symmetry": "B3u (∥ a)", "relative_intensity": 35, "raman_active": false, "kinetic_energy": "O 85%", "motion": "stretches Pd–O"}, {"frequency_cm-1": 618, "symmetry": "B1u (∥ c)", "relative_intensity": 37, "raman_active": false, "kinetic_energy": "O 98%"}, {"frequency_cm-1": 646, "symmetry": "Ag", "relative_intensity": null, "raman_active": true, "kinetic_energy": "O 100%"}]}, "ground_state": {"method": "r²SCAN+U", "program": "dft", "energy_above_hull_meV_per_atom": 102, "magnetic_order": "ferromagnetic", "kind_of_order_is_decided_in_this_method": false}, "notes_on_the_results": {"notes": ["The Born charges, as means over directions and each element's atoms, are 2.66 for Sr, 2.07 for Ni, 2.79 for Pd and −1.88 for O. A line's dipole needn't follow from the mean Born charges, since their principal values run from 0.81 to 3.62 for Ni, from 1.16 to 5.16 for Pd and from −2.84 to −1.05 for O.", "The remaining notes are on the crystal's structure and ground state.", "The magnetic order is undecided, since the lowest states are too close to rank with confidence.", "The gap depends on the order: in r²SCAN+U and on the same k-points, another state, with opposed spins and no net moment, has a gap that is 0.13 eV wider."]}, "run_times": {"this_property": ["r²SCAN+U finite-difference Γ-point phonons with their ground state (14 atoms, 5×5×5 k-mesh, spin-polarised): 4.1 min on 16 vCPUs (AMD EPYC).", "r²SCAN+U single point with Berry-phase polarisation, 16 runs (14 atoms, 6×6×6 k-mesh, spin-polarised): 15 to 65 s each on 16 vCPUs, summing to 8.8 min.", "HSE06 single point (14 atoms, 48 k-points, spin-polarised): 34 s on 16 vCPUs (AMD EPYC).", "HSE06 DFPT permittivity and Born charges with their ground state (14 atoms, 48 k-points, further k-points of its own for the field's response, spin-polarised): 2.5 min on 32 vCPUs (AMD EPYC).", "Together these used 4.9 vCPU-hours."]}}